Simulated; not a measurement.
{"formula": "C6H16F4N2Si", "space_group": "P2_1", "property": "effective masses", "method": {"name": "r²SCAN+rVV10 without spin–orbit coupling or phonons, as the bare bands' conductivity masses, averaged over each edge's carriers at 300 K", "program": "The DFT code and BoltzTraP2 26.3.1"}, "notes": ["A carrier's mass is the harmonic mean over directions.", "The distance to the next band is the least at one k-point, among the states within 0.1 eV of the edge.", "Coordinates of k are in the reciprocal axes of the conventional cell.", "The remaining notes are on the crystal's structure and ground state.", "In a crystal of molecules, the gap in r²SCAN+rVV10 was typically 35 to 45% narrower than by G₀W₀ in our tests."], "caution": "Some of these results are doubtful; see the notes after them.", "values": {"electron_mass_mₑ": 1.4, "electron_masses_by_direction_mₑ": {"at 5° from [101]": 1.1, "at 7° from [10−1]": 1.4, "along b": 2.0}, "electron_density_of_states_mass_mₑ": 1.4, "effective_density_of_conduction_states_at_300_K_per_cm3": 4.3e+19, "conduction_bottom_at": "Γ", "distance_to_the_next_conduction_band_eV": 0.25, "hole_mass_mₑ": 4.2, "hole_masses_by_direction_mₑ": {"at 12° from c": 2.4, "along b": 4.5, "at 12° from the normal to the bc plane": 14}, "hole_density_of_states_mass_mₑ": 4.3, "effective_density_of_valence_states_at_300_K_per_cm3": 2.3e+20, "valence_top_at": "zone-boundary point k = (0, 0, 0.5)", "distance_to_the_next_valence_band_eV": 0.0}, "structure": {"cell": {"a": 6.218, "b": 10.468, "c": 7.549, "beta": 112.62}, "sites": [["N", "2a", 0.1997, 0, 0.1039], ["N", "2a", 0.2629, 0.1415, 0.4304], ["H", "2a", 0.0212, 0.3791, 0.8157], ["H", "2a", 0.0271, 0.0127, 0.4795], ["H", "2a", 0.0432, 0.0895, 0.8343], ["H", "2a", 0.0357, 0.2986, 0.3251], ["H", "2a", 0.0877, 0.6003, 0.7344], ["H", "2a", 0.1094, 0.4531, 0.1307], ["H", "2a", 0.1202, 0.6011, 0.0195], ["H", "2a", 0.0923, 0.2562, 0.5659], ["H", "2a", 0.2068, 0.8165, 0.9905], ["H", "2a", 0.2728, 0.8863, 0.3495], ["H", "2a", 0.31, 0.3365, 0.5079], ["H", "2a", 0.3578, 0.9359, 0.9164], ["H", "2a", 0.3582, 0.1155, 0.7288], ["H", "2a", 0.4097, 0.657, 0.3419], ["H", "2a", 0.4822, 0.8732, 0.1518], ["H", "2a", 0.4756, -0.0004, 0.618], ["Si", "2a", 0.415, 0.1489, 0.2334], ["C", "2a", 0.0112, 0.5385, 0.0642], ["C", "2a", 0.0661, 0.0492, 0.3596], ["C", "2a", 0.1274, 0.9426, 0.2531], ["C", "2a", 0.1697, 0.2669, 0.4588], ["C", "2a", 0.3201, 0.8997, 0.0363], ["C", "2a", 0.4329, 0.0999, 0.6213], ["F", "2a", 0.2026, 0.2479, 0.1082], ["F", "2a", 0.4036, 0.5369, 0.6372], ["F", "2a", 0.4158, 0.766, 0.6409], ["F", "2a", 0.478, 0.6449, 0.9358]], "relaxed_in": "r²SCAN+rVV10", "starting_structure": "a measured one from the Crystallography Open Database"}, "ground_state": {"method": "r²SCAN+rVV10", "program": "dft", "energy_above_hull_meV_per_atom": 116, "magnetic_order": "none"}, "notes_on_the_results": {"notes": ["The remaining notes are on the crystal's structure and ground state.", "Its volume ends 5% smaller than in the measured structure from which it began. The calculation leaves out thermal and zero-point expansion."], "on_the_method": {"known_error": "We have no test on crystals of molecules or on bands as narrow as its holes', whose masses depend strongly on the functional, and whose real carriers often hop as small polarons."}}, "run_times": {"this_property": ["r²SCAN+rVV10 single point with band energies, 6 runs (58 atoms, 24 k-points): from 16 s (bands at 42 k-points) to 62 s (bands at 271 k-points) on 16 vCPUs, summing to 4.5 min.", "BoltzTraP2, band interpolation and Boltzmann transport (58 atoms, 6 bands, 627 irreducible k-points): 15 s on 4 vCPUs (Intel Xeon).", "Together these used 73 vCPU-minutes."]}}